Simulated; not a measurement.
{"formula": "SrGdCoO4", "space_group": "I4mm", "property": "relaxed structure and formation energy", "method": {"name": "r²SCAN+U (U = 2.3 eV on Co)", "program": "dft", "known_error": "On oxides and halides with a U in our tests, it missed measured formation enthalpies by 0.03 eV per atom and volumes by 1% on average. Its competing phases and elements may have used any of our builds. Put on one zero, their energies agreed within 0.13 meV per atom in nine of ten, but about one magnetic run in fifty ended in another state."}, "notes": ["A learned potential took the relaxation's first steps, and DFT finished it. No distortion of lower symmetry was looked for, except any that an order of spins or orbitals brings, so the crystal may be unstable against one.", "The hull is built from a list of measured and predicted phases of these elements, in the same method. Most of those were relaxed by a learned potential and then loosely by DFT, which in a few left the potential's cell as it was.", "The energies of the metals with a U, and of O₂, F₂ and Cl₂, each have a shift that is fitted to measured formation enthalpies.", "A label such as O1 counts that element's sites, in the structure's order.", "The relaxed crystal is itself among the listed phases, one from the Materials Project.", "Its gap is called direct or indirect in the zone of the magnetic cell, which is twice as large as the crystal's primitive cell and folds its bands.", "In our tests on oxides, the gap in r²SCAN with a U missed measured ones by 0.5 eV on average, and was about as often too wide as too narrow.", "r²SCAN+U can choose the wrong magnetic order, or give one to a crystal that really has none."], "caution": "Some of these results are doubtful; see the notes after them.", "values": {"formation_energy_eV_per_atom": -2.699, "energy_above_hull_meV_per_atom": 18, "band_gap_eV": 2.12, "gap_is_direct": true, "least_direct_gap_eV": 2.12, "density_g_per_cm3": 7.2, "volume_Å3_per_atom": 12.12, "magnetic_order": "antiferromagnetic", "kind_of_order_is_decided_in_this_method": true, "net_moment_μB_per_formula_unit": 0.0, "dimensions_of_bonding": 3, "is_polar": true, "nearest_neighbours_Å": {"Co–O": 1.89, "Gd–O": 2.3, "Sr–O": 2.38}, "neighbours": {"Sr": "9 O (1 at 2.38, 4 at 2.63 and 4 at 2.68 Å)", "Gd": "9 O (1 at 2.30, 4 at 2.42 and 4 at 2.67 Å)", "Co": "6 O (4 at 1.89, 1 at 1.94 and 1 at 2.02 Å) [CoO₆ octahedron, angles 85 to 95°]", "O1": "1 Co at 2.02 Å, 1 Gd at 2.30 Å and 4 Sr at 2.68 Å", "O2": "1 Co at 1.94 Å, 1 Sr at 2.38 Å and 4 Gd at 2.67 Å", "O3": "2 Co at 1.89 Å (171° apart), 2 Gd at 2.42 Å and 2 Sr at 2.63 Å"}, "shortest_distances_of_other_pairs_Å": {"Sr–Co": 3.14, "Gd–Co": 3.15, "Sr–Gd": 3.36, "Sr–Sr": 3.76, "Gd–Gd": 3.76, "Co–Co": 3.76}, "lowest_mixture_of_other_formulas": [{"formula": "Sr3Co2O6", "space_group": "R-3c", "share_of_atoms": 0.393, "formation_energy_eV_per_atom": -2.286, "structure_is_from": "the Materials Project"}, {"formula": "Gd2O3", "space_group": "Ia-3", "share_of_atoms": 0.357, "formation_energy_eV_per_atom": -3.81, "structure_is_from": "the Materials Project"}, {"formula": "SrCo2O4", "space_group": "Pmmn", "share_of_atoms": 0.25, "formation_energy_eV_per_atom": -1.83, "structure_is_by_analogy": true}], "energy_above_that_mixture_meV_per_atom": 18}, "structure": {"cell": {"a": 3.759, "c": 12.006}, "sites": [["Sr", "2a", 0, 0, 0], ["Gd", "2a", 0, 0, 0.2801], ["Co", "2a", 0, 0, 0.6398], ["O", "2a", 0, 0, 0.4714], ["O", "2a", 0, 0, 0.8016], ["O", "4b", 0, 0.5, 0.1528]], "relaxed_in": "r²SCAN+U (U = 2.3 eV on Co)", "before_relaxation": {"source": "a calculated one from the Materials Project", "space_group": "I4mm", "cell": {"a": 3.781, "c": 12.139}, "sites": [["Sr", "2a", 0, 0, 0], ["Gd", "2a", 0, 0, 0.2803], ["Co", "2a", 0, 0, 0.6381], ["O", "2a", 0, 0, 0.4713], ["O", "2a", 0, 0, 0.8019], ["O", "4b", 0, 0.5, 0.1548]]}}, "notes_on_the_results": {"notes": ["Through its 9 O, Sr shares faces with 4 Sr, 1 Gd and 4 Co, edges with 4 Gd, and corners with 4 Sr, 4 Gd and 1 Co. Through its 9 O, Gd shares faces with 1 Sr, 4 Gd and 4 Co, edges with 4 Sr, and corners with 4 Sr, 4 Gd and 1 Co. Through its 6 O, Co shares faces with 4 Sr and 4 Gd, and corners with 1 Sr, 1 Gd and 4 Co (Co–O–Co 171°).", "The formation energy is relative to fcc Sr (ferromagnetic in r²SCAN, unlike the real metal; the moments lower that metal by about 8 meV per Sr atom), ferromagnetic hcp Gd, Co's fitted energy and O₂'s fitted energy.", "Learned potentials relaxed some other structures of this formula and put them higher, and DFT didn't calculate them, so one may still be lower. The nearest is in space group Cmcm, and is estimated to lie about 25 meV per atom higher.", "Occupations of the d shells' natural orbitals, out of 1 for each spin, with U = 2.3 eV on Co: Co, 0.99 × 3, 0.34, 0.30 in both spins."]}, "run_times": {"relaxation_and_ground_state": ["r²SCAN+U single point, 18 runs (spin-polarised): from 9 s (7 atoms, 100 k-points) to 46 s (14 atoms, 45 k-points, light settings) on 4 vCPUs (Intel Xeon), summing to 7.1 min.", "r²SCAN+U single point, 8 runs (spin-polarised, light settings): from 10 s to 18 s (both of those: 7 atoms, 240 k-points) on 16 vCPUs, summing to 1.9 min.", "r²SCAN+U search for the lowest filling of the orbitals, 2 runs (7 atoms, spin-polarised, light settings): 2.9 min (32 k-points) and 3.5 min (36 k-points) on 4 vCPUs (Intel Xeon).", "r²SCAN+U relaxation (7 atoms, 100 k-points, spin-polarised, 6 steps): 43 s on 4 vCPUs (Intel Xeon).", "r²SCAN+U relaxation, 4 runs (spin-polarised): from 17 s (7 atoms, 120 k-points, 4 steps) to 94 s (14 atoms, 270 k-points, 5 steps) on 16 vCPUs, summing to 3.1 min.", "r²SCAN+U single point with band energies, 2 runs (14 atoms, 270 k-points, spin-polarised): 42 s (bands at 14 k-points) and 3.6 min (bands at 202 k-points) on 16 vCPUs (Intel Xeon).", "Together these used 3.4 vCPU-hours."]}}